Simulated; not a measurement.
{"formula": "CuPN2", "space_group": "I-42d", "property": "vacancy", "of": {"defect": "Cu vacancy", "charge": 0}, "method": {"name": "r²SCAN supercell, relaxed in a fixed cell", "program": "dft", "known_error": "In 25 pure metals the vacancy's energy was 0.3 eV from the measured one on average and up to 1.1 eV off, and five vacancies other than O's in compounds with a gap were 0.2 to 1.1 eV too low; no alloy or metallic compound was checked, and of magnetic compounds only two oxides, whose O vacancies were 0.3 and 0.9 eV too high."}, "notes": ["It is in a supercell of 128 atoms that repeats every 11.8 Å.", "This functional tends to spread holes that may really be localised, with a distortion and a deep level, and no starting structure was made to localise one.", "Only the neutral defect was calculated, though in a crystal with a gap a charged one may cost less.", "The remaining notes are on the crystal's structure and ground state.", "The gap in r²SCAN is typically 20 to 30% too narrow, by our tests."], "values": {"formation_energy_with_its_atom_put_in_its_element_eV": -0.32, "the_same_with_no_atom_moved_eV": -0.08, "element_as": "fcc Cu (space group Fm-3m)", "change_of_net_moment_muB": 0.9}, "structure": {"cell": {"a": 4.461, "c": 7.692}, "sites": [["Cu", "4a", 0, 0, 0], ["P", "4b", 0, 0, 0.5], ["N", "8d", 0.3341, 0.25, 0.125]], "relaxed_in": "r²SCAN", "starting_structure": "a calculated one from the Materials Project"}, "ground_state": {"method": "r²SCAN", "program": "dft", "energy_above_hull_meV_per_atom": 16, "magnetic_order": "none"}, "notes_on_the_results": {"notes": ["Since its energy is below zero, the perfect crystal would give up some Cu to the element.", "Relaxing moves the nearest atoms: 4 N by 0.03 Å outwards on average.", "The crystal's gap in r²SCAN is 2.13 eV, and the vacancy leaves 1.0 holes in the valence band or near it.", "A learned potential (PET-OMat) gave DFT its first guess, and found no other low minimum by pushing the atoms around this vacancy."]}, "run_times": {"this_property": ["The learned potential PET-OMat, relaxations of a supercell with a vacancy (127 atoms, 1 defect position): 78 s on 16 vCPUs (Intel Xeon).", "r²SCAN relaxation in a fixed cell, 3 runs (2×2×2 k-mesh): from 32 s (127 atoms, 4 steps) to 73 s (127 atoms, spin-polarised, 3 steps) on 16 vCPUs (AMD EPYC), summing to 2.4 min.", "r²SCAN single point, 4 runs (127 atoms, spin-polarised): from 48 s (2×2×2 k-mesh) to 1.7 min (16 k-points) on 16 vCPUs (AMD EPYC), summing to 4.3 min.", "r²SCAN single point, 2 runs (8 atoms): 5 s (128 k-points) and 7 s (256 k-points) on 4 vCPUs (AMD EPYC).", "Together these used 2.1 vCPU-hours.", "Its runs, timed or not, include those on the perfect crystal, but not any shared ones behind its element's energy."]}}